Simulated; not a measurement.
{"formula": "Hf2TiFe2Pd2As4", "space_group": "Pm", "property": "orbital make-up of the electronic states", "method": {"name": "r²SCAN, with Löwdin's projections of the states", "program": "our DFT code", "known_error": "In our tests on 61 crystals, our DFT code and VASP agreed within 0.05 eV on a centre and 1 point on a share nine times in ten, but another choice of orbitals often changes a share by 10 to 60% of itself, and typically moves a centre by 0.1 eV, or by 0.3 for an early metal's d and 0.7 for a metal's p."}, "notes": ["Our DFT code projects the states on free atoms' orbitals, made orthogonal by Löwdin's method, and our own script averages over energy, so counts and shares are approximate.", "A shell's centre is the mean energy of the middle 80% of its filled states, over all its element's atoms, and its marks are the means around their 10% and 90% points. Its count includes its share of the bonds, so a formally empty shell has one too.", "Energies are from the Fermi level, and states are counted down to −12 eV, or −17 for Hf 5d, Ti 3d, As 4s and As 4p. A shell may have gaps between its marks, so its centre is a mean and needn't be a level. Weight in a distant band can pull a mark far out, and the centre too.", "Densities of states are of both spins, and are converged to about 5%, except beside narrow peaks and in dips. Those at the Fermi level are averaged over about 0.1 eV, so beside a steep edge they take in its tail.", "The rest of the states lies in shells that aren't named, such as most elements' outer s, or in no orbital, as between the atoms. Most metals' empty p shells aren't projected on, so their neighbours' counts and shares take in part of that weight.", "These states are calculated without spin–orbit coupling, which would split Hf 5d.", "The remaining notes are on the crystal's structure and ground state.", "r²SCAN puts the magnetic metals Cr, Fe and Co too low in energy beside many of their compounds, so one that has been made can seem unstable, most of all where that element is among its competing phases.", "r²SCAN can give a metal moments that are too large, or that the real one lacks, and can choose the wrong order."], "values": {"filled_shells": {"Hf 5d": {"electrons_per_atom": 3.1, "centre_eV": -3.22, "lower_mark_eV": null, "upper_mark_eV": -0.8}, "Ti 3d": {"electrons_per_atom": 3.0, "centre_eV": -2.28, "lower_mark_eV": -6.2, "upper_mark_eV": -0.5}, "Fe 3d": {"electrons_per_atom": 6.8, "centre_eV": -2.78, "lower_mark_eV": -4.8, "upper_mark_eV": -1.0}, "Pd 4d": {"electrons_per_atom": 9.2, "centre_eV": -3.82, "lower_mark_eV": -5.6, "upper_mark_eV": -1.8}, "As 4s": {"electrons_per_atom": 1.6, "centre_eV": -12.12, "lower_mark_eV": -13.0, "upper_mark_eV": -7.5}, "As 4p": {"electrons_per_atom": 3.8, "centre_eV": -4.25, "lower_mark_eV": -6.5, "upper_mark_eV": -1.4}}, "states_at_the_fermi_level_per_eV_per_atom": 0.17, "mean_states_per_eV_per_atom_in_ranges_from_the_fermi_level": {"−1.5 to 0 eV": 0.52, "−0.3 to 0 eV": 0.22, "0 to 0.3 eV": 0.39, "0 to 1.5 eV": 0.7}, "shares_at_the_fermi_level_percent": {"Fe 3d": 26, "Hf 5d": 25, "Ti 3d": 23, "As 4p": 12, "Pd 4d": 9, "As 4s": 1, "the rest": 5}, "states_at_the_fermi_level_per_eV_per_atom_of_its_element": {"Hf 5d": 0.24, "Ti 3d": 0.43, "Fe 3d": 0.24, "Pd 4d": 0.08, "As 4s": 0.004, "As 4p": 0.058}}, "structure": {"cell": {"a": 6.461, "b": 3.788, "c": 7.548, "beta": 91.54}, "sites": [["Hf", "1a", 0, 0, 0], ["Hf", "1b", 0.0969, 0.5, 0.367], ["Ti", "1a", 0.5038, 0, 0.8646], ["Fe", "1a", 0.9378, 0, 0.6439], ["Fe", "1b", 0.1612, 0.5, 0.7294], ["Pd", "1a", 0.4057, 0, 0.25], ["Pd", "1b", 0.706, 0.5, 0.1202], ["As", "1a", 0.3203, 0, 0.5693], ["As", "1a", 0.7982, 0, 0.336], ["As", "1b", 0.3, 0.5, 0.0357], ["As", "1b", 0.7702, 0.5, 0.7848]], "relaxed_in": "r²SCAN", "starting_structure": "a calculated one from the Open Quantum Materials Database"}, "ground_state": {"method": "r²SCAN", "program": "our DFT code", "energy_above_hull_meV_per_atom": 37, "magnetic_order": "ferromagnetic"}, "notes_on_the_results": {"notes": ["Part of Hf 5d lies far down, among the s bands, which pull its lower mark down to −8.4 eV, so that isn't given as a value.", "Within 1.5 eV of the Fermi level the density of states, per eV and atom and averaged over about 0.1 eV, is highest (1.04) at +1.30 eV. Within 1.5 eV of the Fermi level it is lowest (0.16) at −0.05 eV."]}, "run_times": {"this_property": ["Our DFT code, r²SCAN single point with density of states (11 atoms, 270 k-points, 1,530-point k-mesh for the density of states, spin-polarised): 5.8 min on 16 vCPUs (Intel Xeon)."]}}